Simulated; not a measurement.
{"formula": "Na3GdBr6", "space_group": "P2_1/c", "property": "dielectric response", "method": {"name": "r²SCAN+rVV10 finite displacements for the vibrations and the Born charges, by forces and Berry phases, and HSE06 perturbation theory for the electronic permittivity, at 0 K, in its magnetic order", "program": "dft", "known_error": "In our tests of this method on magnetic insulators in which HSE06 gave a value, most of them with a U, the electronic permittivity was typically 5% from the measured one (12 crystals, whose mean errors reached 10%), and the static one typically 7% (15, many measured at room temperature, whose mean errors reached 21%)."}, "notes": ["The indices and the reflectance, at normal incidence, hold well below the gap and above the vibrations, and the polarisability is by Clausius and Mossotti's relation. A single permittivity is a mean over directions, and the single index and the reflectance follow from the mean electronic permittivity. The principal indices are listed lowest first, and the birefringence is their spread.", "Tensors have x along a and y in the plane of a and b, and a Born tensor is that of the atom at its site's listed position, with a row for each direction of the field. An element's sites are numbered in the structure's order.", "The listed frequencies are harmonic, at Γ and transverse, with each degenerate set given once. Stability away from Γ wasn't calculated.", "The remaining notes are on the crystal's structure and ground state.", "The gap of a halide in r²SCAN+rVV10 is typically 25 to 35% too narrow, by our tests.", "r²SCAN+rVV10 can choose the wrong magnetic order, or give one to a crystal that really has none."], "caution": "Some of these results are doubtful; see the notes after them.", "structure": {"cell": {"a": 7.068, "b": 7.68, "c": 12.685, "beta": 122.8}, "sites": [["Na", "2a", 0, 0, 0], ["Na", "4e", 0.2037, 0.0966, 0.7426], ["Gd", "2d", 0.5, 0, 0.5], ["Br", "4e", 0.1029, 0.1793, 0.4282], ["Br", "4e", 0.2555, 0.6862, 0.4219], ["Br", "4e", 0.4072, 0.0593, 0.2558]], "relaxed_in": "r²SCAN+rVV10", "starting_structure": "a calculated one from the Materials Project"}, "values": {"static_permittivity": null, "electronic_permittivity": 3.06, "ionic_permittivity": null, "refractive_index": 1.75, "principal_refractive_indices": [1.744, 1.747, 1.755], "birefringence": 0.012, "reflectance_below_the_gap": 0.074, "electronic_polarisability_Å3_per_formula_unit": 28.1, "static_permittivity_tensor": null, "electronic_permittivity_tensor": [[3.05, 0, 0.02], [0, 3.05, 0], [0.02, 0, 3.07]], "born_charges_e": [{"site": "Na1", "mean": 1.21, "tensor": [[1.17, 0.1, -0.12], [-0.1, 1.25, 0.01], [0.12, 0.07, 1.2]]}, {"site": "Na2", "mean": 1.2, "tensor": [[1.18, 0, 0.07], [0.05, 1.24, 0.02], [-0.02, 0.11, 1.19]]}, {"site": "Gd", "mean": 3.52, "tensor": [[3.53, 0.11, 0.12], [-0.02, 3.54, -0.06], [0.04, 0.06, 3.49]]}, {"site": "Br1", "mean": -1.18, "tensor": [[-1.48, 0.41, -0.17], [0.43, -1.16, 0.13], [-0.18, 0.08, -0.89]]}, {"site": "Br2", "mean": -1.21, "tensor": [[-1.06, -0.41, -0.17], [-0.42, -1.66, -0.33], [-0.18, -0.33, -0.92]]}, {"site": "Br3", "mean": -1.18, "tensor": [[-1.0, 0.05, 0.28], [0.08, -0.81, 0.18], [0.29, 0.15, -1.72]]}], "infrared_active_frequencies_cm-1": [18, 23, 44, 45, 50, 51, 59, 60, 64, 67, 70, 74, 76, 78, 85, 92, 99, 112, 116, 130, 131, 147, 147, 159, 164, 165, 176, 179, 180, 185, 187, 188, 191], "permittivity_that_each_adds": null, "other_optical_frequencies_cm-1": [38, 41, 51, 58, 61, 64, 69, 74, 82, 87, 94, 96, 102, 111, 113, 118, 133, 138, 142, 151, 152, 158, 168, 169], "highest_polar_longitudinal_frequency_cm-1": 224}, "ground_state": {"method": "r²SCAN+rVV10", "program": "dft", "energy_above_hull_meV_per_atom": 19, "magnetic_order": "ferromagnetic", "kind_of_order_is_decided_in_this_method": false}, "notes_on_the_results": {"notes": ["Those differ slightly, which adds to the error of any difference between the runs, and can by itself fail a check.", "Perturbation theory here doesn't take r²SCAN with spin, so the electronic permittivity is HSE06's, on the same structure. The field's k-mesh was a little too coarse. So HSE06's response is corrected by half of the change that PBEsol shows from that mesh to a converged one, since HSE06's electronic permittivity changed by about that share in our tests. Uncorrected, the mean electronic permittivity is 3.02.", "The static permittivity is too unsure to count as a result. A polar vibration, at 18 cm⁻¹, is too near zero to tell whether the crystal would distort, since for such a vibration a real frequency under 20 cm⁻¹ can't be told from an imaginary one. As calculated, the static permittivity would be 7.20 along b, and from 7.73 to 26.4 in the plane of a and c, with a mean of 13.8. The polar vibrations' mean frequency, weighted by what each adds and taken over inverse squares, is only roughly 23 cm⁻¹.", "The lowest optical vibration's kinetic energy is 73% Br, 15% Gd and 12% Na, and the highest one's 74% Na and 20% Gd.", "The structure's symmetry forbids piezoelectricity.", "For comparison, the crystal was relaxed again and calculated wholly in PBEsol, without dispersion forces. Its volume there is 1.1% larger. Its gap on the k-mesh is then 2.23 eV. That gives a mean electronic permittivity of 3.35 and no firm static one, with the lowest vibration at 12 cm⁻¹. That relaxation, and any run in PBEsol with phonons or Berry phases, count in this record's times, but not in its values.", "The remaining notes are on the crystal's structure and ground state.", "The magnetic order is undecided, since the lowest states are too close to rank with confidence. The spins lie 7.1 Å or more apart and hardly couple, so they would be paramagnetic at all but the lowest temperatures.", "The gap depends on the order: in r²SCAN+rVV10 and on the same k-points, another state, with opposed spins and no net moment, has a gap that is 0.05 eV wider."]}, "run_times": {"this_property": ["r²SCAN+rVV10 finite-difference Γ-point phonons with their ground state (20 atoms, 24 k-points, spin-polarised): 4.8 min on 16 vCPUs (AMD EPYC).", "r²SCAN+rVV10 single point with Berry-phase polarisation, 31 runs (20 atoms, 36 k-points, spin-polarised): 11 to 49 s each on 16 vCPUs, summing to 15 min.", "HSE06 single point (20 atoms, 4 k-points, spin-polarised): 29 s on 16 vCPUs (Intel Xeon).", "HSE06 DFPT permittivity and Born charges with their ground state (20 atoms, 4 k-points, spin-polarised): 17 min on 32 vCPUs (Intel Xeon).", "PBEsol single point (20 atoms, 24 k-points, spin-polarised): 22 s on 4 vCPUs (AMD EPYC).", "PBEsol single point, 2 runs (20 atoms, 72 k-points, spin-polarised): 14 to 16 s each on 16 vCPUs.", "PBEsol single point with band energies, 4 runs (20 atoms, 72 k-points, spin-polarised): from 18 s (bands at 25 k-points) to 29 s (bands at 54 k-points) on 16 vCPUs, summing to 98 s.", "PBEsol DFPT permittivity and Born charges with their ground state (20 atoms, 4 k-points, spin-polarised): 2.1 min on 16 vCPUs (Intel Xeon).", "PBEsol DFPT permittivity and Born charges with their ground state (20 atoms, 24 k-points, further k-points of its own for the field's response, spin-polarised): 91 s on 16 vCPUs (Intel Xeon).", "PBEsol relaxation (20 atoms, 24 k-points, spin-polarised, 5 steps): 11 s on 16 vCPUs (AMD EPYC).", "PBEsol DFPT Γ-point phonons, permittivity and Born charges with their ground state (20 atoms, 24 k-points, further k-points of its own for the field's response, spin-polarised): 3.5 min on 16 vCPUs (Intel Xeon).", "Together these used 17 vCPU-hours."]}}